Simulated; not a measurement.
{"formula": "Ho2Ni2Pb", "space_group": "Cmmm", "property": "optical response and colour of a metal", "method": {"name": "r²SCAN", "program": "our DFT code", "known_error": "In our tests on 21 metals, its reflectance near 633 nm missed the measured one by 4 percentage points in the median, but by 19 to 28 in copper, TiN and AuAl₂, and in an earlier test by 38 in VN."}, "notes": ["The spectrum is that of independent particles, without local fields or spin–orbit coupling. The free electrons' damping isn't calculated, but taken as 0.1 eV. The transitions between bands are smeared by 0.1 eV, and their lifetimes, which would smooth peaks and dips, are left out.", "A reflectance is a flat surface's at normal incidence, and the colour is that of its mirror reflection in daylight. They and ε are means over polarisations. The film is free-standing and has that mean ε, and the sunlight is AM1.5G. The sphere is far smaller than the wavelength, and a value for a range is a mean over photon energy.", "The 4f electrons of Ho are held in the core, so every transition from or to them is missing.", "The lowest plasmon is taken as the first energy at which ε₁ rises through zero with an ε₂ under 2, or under 5 if that zero is sharp. The strongest peak of energy loss can lie far higher. Over 8 eV ε₁ often grazes zero, so the plasmon can be many eV wide, and another zero could have counted. Its energy hasn't been tested against measurement.", "The remaining notes are on the crystal's structure and ground state.", "Ho is calculated as trivalent, with its 4f electrons held in the core, so their moment and levels are left out. Its PAW file is pslibrary's, regenerated with an added f projector that was set by agreement with VASP.", "The ground state's values with spin–orbit coupling are our DFT code's without it, plus the changes that VASP finds in r²SCAN, since our DFT code can't add it with our PAW files that hold 4f electrons in the core."], "caution": "The crystal's structure or ground state is in some doubt; see the notes after the results.", "structure": {"cell": {"a": 3.942, "b": 14.102, "c": 3.645}, "sites": [["Ho", "4i", 0, 0.1405, 0], ["Ni", "4j", 0, 0.2991, 0.5], ["Pb", "2c", 0.5, 0, 0.5]], "relaxed_in": "r²SCAN", "starting_structure": "a calculated one from the Materials Project"}, "values": {"unscreened_plasma_energy_of_free_electrons_eV": 4.7, "least_unscreened_plasma_energy_over_polarisations_eV": 2.68, "polarisation_of_plasmon_and_onset": "along c", "lowest_plasmon_eV": 13.85, "interband_onset_eV": null, "reflectance_percent": {"450 nm": 53, "550 nm": 50, "633 nm": 54, "650 nm": 55}, "permittivity_at_633_nm": {"ε1": -1.6, "ε2": 16}, "interband_ε2": {"0.5 eV": 54, "0.75 eV": 43, "1 eV": 22, "1.25 eV": 21, "1.5 eV": 21, "2 eV": 16, "3 eV": 14, "5 eV": 7.0}, "plasmonic_quality_−ε1/ε2_at_633_nm": 0.1, "colour_CIELAB": {"L*": 77, "a*": 3, "b*": -2, "C*": 3}, "sunlight_absorbed_by_an_opaque_piece_percent": 41, "daylight_through_a_10_nm_film_percent": 29, "width_of_hyperbolic_range_eV": 0.0, "absorption_of_a_small_sphere_in_water_um2_per_um3": {"400 to 700 nm": 16, "700 to 1350 nm": 5.9}, "mean_interband_ε2_from_800_to_2500_nm": 30}, "ground_state": {"method": "r²SCAN", "program": "our DFT code", "energy_above_hull_meV_per_atom": 0, "magnetic_order_without_4f_moments": "none"}, "notes_on_the_results": {"notes": ["The free electrons' plasma energy is 4.70 eV (5.3 along a, 2.7 along b and 5.6 along c). The plasmon is given for light polarised along c, where the crystal conducts best. With the transitions between bands, the lowest plasmon lies at 13.85 eV, where that polarisation's ε₁ rises through zero and ε₂, with the free electrons' part, is 0.58.", "For light polarised along c, the ε₂ of the transitions between bands is already over 1 at 0.3 eV, the lowest energy that is looked at, so no onset is given. A clear window, in which it stays under 1 just above the plasmon, is looked for only where the plasmon lies under 5 eV.", "At 633 nm, by axis, ε is −0.46 + 14i along a, 5.1 + 19i along b and −9.4 + 16i along c. Depending on the polarisation, it reflects 49% along a, 49% along b and 64% along c, a contrast of 16 points by the unrounded values.", "The absorption of a small sphere of it in water has no strong, clear peak between 0.5 and 5 eV, but rises to 79 μm² per μm³ by 5 eV. The sphere's plasmon needs ε₁ near −3.5 and a small ε₂.", "From 1.09 eV to 2.95 eV, ε₁ is negative for one polarisation and positive for another. But to count as hyperbolic it has to be larger in size than ε₂ in both, and no such range is 0.05 eV wide. Within that stretch it comes nearest at 2.20 eV, where ε is 1.2 + 14i along a, 7.1 + 16i along b and −6.2 + 14i along c.", "The remaining notes are on the crystal's structure and ground state.", "Learned potentials relaxed some other structures of this formula and put them higher, and DFT didn't calculate them, so one may still be lower."]}, "run_times": {"this_property": ["Our DFT code, r²SCAN single point with independent-particle optics (5 atoms, 540 k-points, 50 empty bands): 6.8 min on 4 vCPUs (AMD EPYC)."]}}